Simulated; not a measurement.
{"material": "Ag(001) on ReB₂(11−20) (rhenium diboride structure)", "family": "metal films on borides", "design": {"metal": "Ag(001)", "substrate": "ReB2(11-20)"}, "interface": "Ag(001) on ReB₂(11−20) (rhenium diboride structure)", "metal_structure": "fcc", "model": "A clean film on a clean face, at 0 K. It is strained to a common cell with at least six of its atoms to a layer, and never to a smaller one or a multiple of that, even where the two lattices match, so it usually meets the face at many different sites. The work of adhesion is the work to part them, or twice the metal's surface energy if that is less. The contact angle follows from it by the Young–Dupré equation.", "method": "r²SCAN+rVV10 with PAW at 450 eV, in the DFT code. The learned potential PET-MAD searched for the face's reconstruction and the film's placing, and DFT relaxed the lowest that it found, with the ceramic's lower half held and the film's outer layers rigid. There is no dipole correction. Each material's crystal and surface energy, and an insulator's band edges, were calculated once beforehand, and aren't among this design's timed runs.", "check_against_measurements": {"summary": "The work of adhesion was compared with published wetting, mostly read at second hand (Samsonov 1973, Passerone 2006 and 2007, and others). Nearly all is of liquid drops, whose works were divided by 0.78, the median ratio of the liquids' measured tensions to the calculated surface energies. On 18 pairs, changes were 1.21 J/m² off, against 1.36 for predicting none. All 18 were calculated to wet fully, though 13 were measured at over 90°, perhaps on oxidised faces. Each value is then twice the metal's surface energy, whatever the substrate. With one disputed pair, Cu on TiB₂, the method is no better than predicting no change. The height is unchecked. Those pairs are all on TiB₂, ZrB₂ and HfB₂, so the other borides are unchecked, as are films of Sb, Bi and compounds.", "properties": {"work of adhesion": {"bar": "missed, with an error in a change of 1.21 J/m² where at most 0.45 was allowed, and 55% of signs right where 80% were needed", "least_change_taken_as_resolved": "1.3 J/m²"}}}, "work_of_adhesion_J_per_m2": 2.59, "work_to_part_J_per_m2": 2.77, "work_to_part_before_sides_relax_J_per_m2": 2.96, "work_to_part_by_PET_MAD_J_per_m2": 2.1, "given_back_as_sides_relax_J_per_m2": {"film": 0.14, "ceramic": 0.05}, "contact_angle_degrees": 0, "metal_surface_energy_J_per_m2": 1.29, "ceramic_surface_energy_mean_of_both_faces_J_per_m2": 4.25, "first_layer_above_highest_ceramic_atom_angstrom": 2.07, "first_layer_to_nearest_ceramic_atom": {"Ag–Re": {"least_angstrom": 2.68, "mean_angstrom": 2.88, "film_atoms": 9, "film_atoms_near_the_least": 8, "near_means_within_angstrom": 0.35}, "Ag–B": {"least_angstrom": 2.25, "mean_angstrom": 2.52, "film_atoms": 9, "film_atoms_near_the_least": 7, "near_means_within_angstrom": 0.35}}, "in_the_top_angstrom_of_a_cell_of_the_bare_face": "4 B and 2 Re", "area_angstrom2": 74.8, "film_principal_strains": [0.046, -0.0427], "angle_as_laid_between_film_shortest_in_plane_bond_and_face_shortest_repeat_degrees": 36.6, "k_mesh": [3, 3, 1], "crystals": ["ReB₂ is indexed in P63/mmc, with a = 2.897 Å, c = 7.457 Å, as DFT relaxed it. It started from the Crystallography Open Database's entry 2310090, which PET-MAD relaxed first."], "structure_relaxed_by_PET_MAD": {"cell_angstrom": [[5.018, 7.457, 0.0], [-5.018, 7.457, 0.0], [0.0, 0.0, 26.49]], "elements": ["Re", "Re", "B", "B", "B", "B", "Re", "Re", "B", "B", "B", "B", "Re", "Re", "B", "B", "B", "B", "Re", "Re", "B", "B", "B", "B", "Re", "Re", "Re", "Re", "B", "B", "B", "B", "B", "B", "B", "B", "Re", "Re", "Re", "Re", "B", "B", "B", "B", "B", "B", "B", "B", "Re", "Re", "Re", "Re", "B", "B", "B", "B", "B", "B", "B", "B", "Re", "Re", "B", "B", "B", "B", "Re", "Re", "B", "B", "B", "B", "Ag", "Ag", "Ag", "Ag", "Ag", "Ag", "Ag", "Ag", "Ag", "Ag", "Ag", "Ag", "Ag", "Ag", "Ag", "Ag", "Ag", "Ag", "Ag", "Ag", "Ag", "Ag", "Ag", "Ag", "Ag", "Ag", "Ag", "Ag", "Ag", "Ag", "Ag", "Ag", "Ag", "Ag", "Ag", "Ag"], "positions_angstrom": [[0.723, 1.864, 5.593], [0.723, 9.321, 5.593], [0.785, 4.031, 5.5], [0.785, 11.488, 5.5], [0.784, 7.153, 5.502], [-4.234, 7.153, 5.502], [-0.725, 13.05, 5.593], [-0.725, 5.593, 5.593], [-0.785, 10.882, 5.503], [-0.785, 3.425, 5.503], [-0.786, 7.759, 5.501], [4.232, 7.759, 5.501], [-1.678, 9.321, 6.836], [3.34, 9.321, 6.836], [-1.697, 11.545, 6.856], [-1.697, 4.088, 6.856], [3.321, 7.097, 6.856], [-1.697, 7.097, 6.856], [1.677, 5.592, 6.836], [-3.342, 5.592, 6.836], [1.696, 3.369, 6.855], [1.696, 10.826, 6.855], [-3.322, 7.816, 6.855], [1.696, 7.816, 6.855], [-0.836, 13.05, 8.323], [-0.836, 5.593, 8.323], [0.836, 1.864, 8.323], [0.836, 9.321, 8.323], [-0.836, 10.827, 8.323], [-0.836, 3.37, 8.323], [0.836, 4.087, 8.323], [0.836, 11.544, 8.323], [0.836, 7.098, 8.323], [-4.182, 7.098, 8.323], [-0.836, 7.815, 8.323], [4.182, 7.815, 8.323], [1.682, 5.591, 9.754], [-3.337, 5.591, 9.76], [-1.682, 9.32, 9.752], [3.336, 9.32, 9.761], [1.672, 3.378, 9.766], [1.671, 10.832, 9.77], [-1.674, 11.537, 9.765], [-1.673, 4.082, 9.769], [3.345, 7.104, 9.762], [-1.676, 7.102, 9.759], [-3.348, 7.81, 9.759], [1.674, 7.812, 9.761], [-0.829, 13.045, 11.227], [-0.824, 5.589, 11.23], [0.83, 1.865, 11.222], [0.826, 9.319, 11.233], [-0.834, 10.828, 11.227], [-0.833, 3.366, 11.236], [0.832, 4.084, 11.229], [0.832, 11.546, 11.237], [0.832, 7.101, 11.204], [-4.19, 7.098, 11.223], [-0.83, 7.81, 11.197], [4.186, 7.815, 11.227], [-1.742, 9.303, 12.554], [3.262, 9.31, 12.575], [-1.717, 11.51, 12.592], [-1.722, 4.062, 12.578], [3.304, 7.111, 12.572], [-1.708, 7.13, 12.578], [1.745, 5.599, 12.561], [-3.259, 5.603, 12.572], [1.717, 3.396, 12.593], [1.719, 10.847, 12.579], [-3.305, 7.8, 12.562], [1.705, 7.779, 12.59], [4.725, 9.423, 14.858], [6.257, 11.804, 14.91], [4.303, 13.626, 14.361], [2.0, 15.298, 14.831], [7.928, 14.529, 14.841], [5.707, 16.299, 14.326], [3.652, 18.012, 14.919], [2.482, 11.207, 14.829], [5.2, 20.395, 14.803], [4.966, 7.445, 16.893], [6.657, 9.874, 16.919], [4.379, 11.543, 16.914], [2.266, 13.305, 16.814], [8.302, 12.488, 16.912], [5.986, 14.013, 16.782], [3.966, 15.815, 16.764], [7.664, 16.524, 16.82], [5.565, 18.294, 16.892], [4.69, 9.524, 18.952], [6.362, 12.009, 18.952], [4.132, 13.666, 18.952], [1.902, 15.323, 18.952], [8.035, 14.495, 18.952], [5.805, 16.152, 18.952], [3.574, 17.809, 18.952], [2.459, 11.181, 18.952], [5.247, 20.295, 18.952], [4.968, 7.452, 20.99], [6.641, 9.938, 20.99], [4.411, 11.595, 20.99], [2.18, 13.252, 20.99], [8.314, 12.423, 20.99], [6.083, 14.08, 20.99], [3.853, 15.738, 20.99], [7.756, 16.566, 20.99], [5.526, 18.223, 20.99]]}, "structure_relaxed_by_DFT": {"cell_angstrom": [[5.018, 7.457, 0.0], [-5.018, 7.457, 0.0], [0.0, 0.0, 26.49]], "elements": ["Re", "Re", "B", "B", "B", "B", "Re", "Re", "B", "B", "B", "B", "Re", "Re", "B", "B", "B", "B", "Re", "Re", "B", "B", "B", "B", "Re", "Re", "Re", "Re", "B", "B", "B", "B", "B", "B", "B", "B", "Re", "Re", "Re", "Re", "B", "B", "B", "B", "B", "B", "B", "B", "Re", "Re", "Re", "Re", "B", "B", "B", "B", "B", "B", "B", "B", "Re", "Re", "B", "B", "B", "B", "Re", "Re", "B", "B", "B", "B", "Ag", "Ag", "Ag", "Ag", "Ag", "Ag", "Ag", "Ag", "Ag", "Ag", "Ag", "Ag", "Ag", "Ag", "Ag", "Ag", "Ag", "Ag", "Ag", "Ag", "Ag", "Ag", "Ag", "Ag", "Ag", "Ag", "Ag", "Ag", "Ag", "Ag", "Ag", "Ag", "Ag", "Ag", "Ag", "Ag"], "positions_angstrom": [[0.723, 1.864, 5.593], [0.723, 9.321, 5.593], [0.785, 4.031, 5.5], [0.785, 11.488, 5.5], [0.784, 7.153, 5.502], [-4.234, 7.153, 5.502], [-0.725, 13.05, 5.593], [-0.725, 5.593, 5.593], [-0.785, 10.882, 5.503], [-0.785, 3.425, 5.503], [-0.786, 7.759, 5.501], [4.232, 7.759, 5.501], [-1.678, 9.321, 6.836], [3.34, 9.321, 6.836], [-1.697, 11.545, 6.856], [-1.697, 4.088, 6.856], [3.321, 7.097, 6.856], [-1.697, 7.097, 6.856], [1.677, 5.592, 6.836], [-3.342, 5.592, 6.836], [1.696, 3.369, 6.855], [1.696, 10.826, 6.855], [-3.322, 7.816, 6.855], [1.696, 7.816, 6.855], [-0.836, 13.05, 8.323], [-0.836, 5.593, 8.323], [0.836, 1.864, 8.323], [0.836, 9.321, 8.323], [-0.836, 10.827, 8.323], [-0.836, 3.37, 8.323], [0.836, 4.087, 8.323], [0.836, 11.544, 8.323], [0.836, 7.098, 8.323], [-4.182, 7.098, 8.323], [-0.836, 7.815, 8.323], [4.182, 7.815, 8.323], [1.676, 5.592, 9.748], [-3.346, 5.592, 9.754], [-1.676, 9.322, 9.747], [3.345, 9.322, 9.754], [1.671, 3.374, 9.767], [1.67, 10.831, 9.768], [-1.671, 11.54, 9.768], [-1.671, 4.083, 9.768], [3.348, 7.101, 9.764], [-1.677, 7.1, 9.756], [-3.349, 7.813, 9.762], [1.676, 7.814, 9.758], [-0.823, 13.045, 11.235], [-0.813, 5.591, 11.216], [0.823, 1.868, 11.229], [0.813, 9.321, 11.218], [-0.829, 10.82, 11.23], [-0.818, 3.356, 11.232], [0.829, 4.093, 11.229], [0.819, 11.558, 11.232], [0.821, 7.092, 11.194], [-4.202, 7.086, 11.218], [-0.82, 7.821, 11.189], [4.199, 7.828, 11.221], [-1.751, 9.299, 12.546], [3.24, 9.315, 12.556], [-1.702, 11.498, 12.623], [-1.709, 4.055, 12.577], [3.302, 7.13, 12.556], [-1.698, 7.138, 12.56], [1.75, 5.609, 12.55], [-3.239, 5.601, 12.556], [1.704, 3.414, 12.622], [1.706, 10.857, 12.581], [-3.306, 7.784, 12.549], [1.694, 7.774, 12.573], [4.798, 9.472, 14.769], [6.3, 11.847, 14.899], [4.322, 13.634, 14.327], [1.956, 15.209, 14.787], [7.97, 14.605, 14.795], [5.706, 16.318, 14.288], [3.605, 17.946, 14.922], [2.494, 11.215, 14.794], [5.121, 20.325, 14.696], [4.968, 7.439, 16.8], [6.655, 9.863, 16.861], [4.396, 11.577, 16.845], [2.214, 13.254, 16.751], [8.308, 12.493, 16.848], [6.028, 14.056, 16.724], [3.928, 15.763, 16.709], [7.722, 16.572, 16.759], [5.556, 18.26, 16.822], [4.694, 9.525, 18.851], [6.367, 12.011, 18.851], [4.137, 13.668, 18.851], [1.906, 15.325, 18.851], [8.04, 14.496, 18.851], [5.809, 16.154, 18.851], [3.579, 17.811, 18.851], [2.464, 11.182, 18.851], [5.252, 20.296, 18.851], [4.973, 7.454, 20.889], [6.646, 9.939, 20.889], [4.415, 11.596, 20.889], [2.185, 13.254, 20.889], [8.318, 12.425, 20.889], [6.088, 14.082, 20.889], [3.858, 15.739, 20.889], [7.761, 16.568, 20.889], [5.53, 18.225, 20.889]]}, "work_of_adhesion_is_capped": "The calculated work to part is larger than the metal's own work of cohesion, so the work of adhesion is the latter. The work to part is the interface's, and a margin of under about 0.1 J/m² doesn't settle which would break first.", "run_times": ["search of a film's placings with PET-MAD (108 atoms): 71 s on 16 vCPUs (AMD EPYC).", "r²SCAN+rVV10 relaxation of a slab, 5 runs (36 to 108 atoms): 39 to 197 s each on 16 vCPUs (Intel Xeon)."]}